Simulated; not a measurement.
{"formula": "BaCoAl6", "space_group": "P4/mmm", "property": "optical response and colour of a metal", "method": {"name": "r²SCAN", "program": "dft", "known_error": "In our tests on 21 metals, its reflectance near 633 nm missed the measured one by 4 percentage points in the median, but by 19 to 28 in copper, TiN and AuAl₂, and in an earlier test by 38 in VN."}, "notes": ["The spectrum is that of independent particles, without local fields or spin–orbit coupling. The free electrons' damping isn't calculated, but taken as 0.1 eV. The transitions between bands are smeared by 0.1 eV, and their lifetimes, which would smooth peaks and dips, are left out.", "A reflectance is a flat surface's at normal incidence, and the colour is that of its mirror reflection in daylight. They and ε are means over polarisations. The film is free-standing and has that mean ε, and the sunlight is AM1.5G. The sphere is far smaller than the wavelength, and a value for a range is a mean over photon energy.", "The lowest plasmon is taken as the first energy at which ε₁ rises through zero with an ε₂ under 2, or under 5 if that zero is sharp. The strongest peak of energy loss can lie far higher. Over 8 eV ε₁ often grazes zero, so the plasmon can be many eV wide, and another zero could have counted. Its energy hasn't been tested against measurement.", "The remaining notes are on the crystal's structure and ground state.", "r²SCAN puts the magnetic metals Cr, Fe and Co too low in energy beside many of their compounds, so one that has been made can seem unstable, most of all where that element is among its competing phases."], "values": {"unscreened_plasma_energy_of_free_electrons_eV": 4.47, "least_unscreened_plasma_energy_over_polarisations_eV": 3.25, "polarisation_of_plasmon_and_onset": "across c", "lowest_plasmon_eV": 12.94, "interband_onset_eV": null, "reflectance_percent": {"450 nm": 56, "550 nm": 53, "633 nm": 52, "650 nm": 51}, "permittivity_at_633_nm": {"ε1": 4.1, "ε2": 21}, "interband_ε2": {"0.5 eV": 67, "0.75 eV": 47, "1 eV": 29, "1.25 eV": 15, "1.5 eV": 11, "2 eV": 21, "3 eV": 16, "5 eV": 6.8}, "colour_CIELAB": {"L*": 78, "a*": 1, "b*": -2, "C*": 2}, "sunlight_absorbed_by_an_opaque_piece_percent": 41, "daylight_through_a_10_nm_film_percent": 22, "width_of_hyperbolic_range_eV": 0.0, "absorption_of_a_small_sphere_in_water_um2_per_um3": {"400 to 700 nm": 13, "700 to 1350 nm": 7.6}, "mean_interband_ε2_from_800_to_2500_nm": 32}, "structure": {"cell": {"a": 4.287, "c": 8.575}, "sites": [["Ba", "1a", 0, 0, 0], ["Co", "1b", 0, 0, 0.5], ["Al", "2h", 0.5, 0.5, 0.1563], ["Al", "4i", 0, 0.5, 0.3484]], "relaxed_in": "r²SCAN", "starting_structure": "a guess, made by putting other elements into a known structure and scaling its cell"}, "ground_state": {"method": "r²SCAN", "program": "dft", "energy_above_hull_meV_per_atom": 175, "magnetic_order": "none"}, "notes_on_the_results": {"notes": ["The free electrons' plasma energy is 4.47 eV (5.0 across c and 3.3 along c). The plasmon is given for light polarised across c, where the crystal conducts best. That polarisation's ε₁ first rises through zero at 1.46 eV, but with an ε₂ of 12 that is too damped to count as a plasmon. The lowest zero that is sharp, or has little loss, is the plasmon at 12.94 eV.", "Up to 8 eV, the mean ε₂ of the transitions between bands has a local peak of 21 at 2.0 eV. For light polarised across c, the ε₂ of the transitions between bands is already over 1 at 0.3 eV, the lowest energy that is looked at, so no onset is given. A clear window, in which it stays under 1 just above the plasmon, is looked for only where the plasmon lies under 5 eV.", "At 633 nm, by axis, ε is 1.4 + 24i across c and 9.3 + 15i along c. Depending on the polarisation, it reflects 56% across c and 44% along c, a contrast of 12 points.", "Between 0.5 and 5 eV, a small sphere of it in water absorbs with its most prominent peak at 1.52 eV, where its cross-section for each volume is 13 μm² per μm³ and ε is −4.0 + 9.1i for the polarisation that absorbs most. By 5 eV that cross-section has risen further, to 72. The sphere's plasmon needs ε₁ near −3.5 and a small ε₂.", "From 2.04 eV to 2.43 eV, ε₁ is negative for one polarisation and positive for another, and that is the widest of several such stretches. But to count as hyperbolic it has to be larger in size than ε₂ in both, and no such range is 0.05 eV wide. Within that stretch it comes nearest at 2.36 eV, where ε is −0.69 + 19i across c and 4.6 + 21i along c."]}, "run_times": {"this_property": ["r²SCAN single point with independent-particle optics (8 atoms, 384 k-points, 192-point k-mesh for the optics, 80 bands, k·p interpolation between the k-points): 56 s on 4 vCPUs (AMD EPYC)."]}}